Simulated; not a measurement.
{"formula": "Na2InCrF8", "space_group": "Cmmm", "property": "effective masses", "method": {"name": "r²SCAN+U without spin–orbit coupling or phonons, as the bare bands' conductivity masses, averaged over each edge's carriers at 300 K", "program": "The DFT code and BoltzTraP2 26.3.1"}, "notes": ["A carrier's mass is the harmonic mean over directions.", "The distance to the next band is the least at one k-point, among the states within 0.1 eV of the edge.", "A density-of-states mass is that of one band with both spins which would hold as many carriers.", "Spin–orbit coupling on its heavy atoms can change the masses markedly.", "The moments are held in their order, which a real crystal may have lost at 300 K. Another order, even of nearly the same energy, can halve or double a heavy mass.", "Values are capped at 50 mₑ. A heavier mass is only rough, and the interpolation's noise can make it far too light.", "These masses can depend strongly on the U, and with the same U two codes differed by a quarter in one of our tests. Real carriers in such a crystal may hop as small polarons, which are left out.", "Coordinates of k are in the reciprocal axes of the conventional cell.", "The remaining notes are on the crystal's structure and ground state.", "In our tests on five chlorides and bromides, the gap in r²SCAN with a U was up to 1.5 eV too narrow. We have tested no fluoride, whose gap may be several eV too narrow.", "r²SCAN+U can choose the wrong magnetic order, or give one to a crystal that really has none."], "caution": "Some of these results are doubtful; see the notes after them.", "values": {"electron_mass_mₑ": 5.8, "electron_masses_by_direction_mₑ": {"along c": 2.2, "along b": 19, "along a": "over 50"}, "electron_density_of_states_mass_mₑ": 7.2, "effective_density_of_conduction_states_at_300_K_per_cm3": 4.9e+20, "conduction_bottom_at": "near k = (0, 0.44, 0.5)", "distance_to_the_next_conduction_band_of_its_spin_eV": 0.53, "distance_to_the_conduction_bottom_of_the_other_spin_eV": 0.18, "hole_mass_mₑ": "over 50", "hole_masses_by_direction_mₑ": {"along a": 28, "along b": "over 50", "along c": "over 50"}, "hole_density_of_states_mass_mₑ": 16, "effective_density_of_valence_states_at_300_K_per_cm3": 1.7e+21, "valence_top_at": "zone-boundary point k = (0, 1, 0)", "distance_to_the_next_valence_band_of_its_spin_eV": 0.0, "distance_to_the_valence_top_of_the_other_spin_eV": 2.05}, "structure": {"cell": {"a": 6.939, "b": 7.164, "c": 6.45}, "sites": [["Na", "4k", 0, 0, 0.2608], ["In", "2b", 0.5, 0, 0], ["Cr", "2c", 0.5, 0, 0.5], ["F", "4g", 0.2107, 0, 0], ["F", "4h", 0.2301, 0, 0.5], ["F", "8n", 0, 0.3228, 0.2691]], "relaxed_in": "r²SCAN+U (U = 1 eV on Cr)", "starting_structure": "a calculated one from the Alexandria database"}, "ground_state": {"method": "r²SCAN+U", "program": "dft", "energy_above_hull_meV_per_atom": 27, "magnetic_order": "ferromagnetic", "kind_of_order_is_decided_in_this_method": false}, "notes_on_the_results": {"notes": ["Electrons, whose edge lies at a point near k = (0, 0.44, 0.5): 2.17 mₑ along c, 18.7 along b and 160 along a, with a harmonic mean of 5.77. Their density-of-states mass, that of one band with both spins which would hold as many carriers as all their valleys do, is 7.23 mₑ. At the edge's own wavevector, the next band of its spin lies 0.81 eV higher. Among the states within 0.1 eV of the edge, that vertical distance falls to about 0.53 eV. The other spin's edge lies about 0.18 eV higher.", "Holes, whose edge lies at the zone-boundary point k = (0, 1, 0): 28.2 mₑ along a, 53 along b and 930 along c, with a harmonic mean of 54. Their density-of-states mass, that of one band with both spins which would hold as many carriers as all their valleys do, is 16.5 mₑ. At the edge's own wavevector, the next band of its spin lies 0.14 eV lower. Among the states within 0.1 eV of the edge, that vertical distance falls to zero. The other spin's edge lies about 2.05 eV lower.", "HSE06 puts the conduction bottom at Γ, so the electrons' masses may differ from these.", "The remaining notes are on the crystal's structure and ground state.", "The magnetic order is undecided, since the lowest states are too close to rank with confidence.", "The gap depends on the order: in r²SCAN+U and on the same k-points, another state, with opposed spins and no net moment, has a gap that is 0.10 eV wider."], "on_the_method": {"known_error": "We have no test on magnets or on bands as narrow as its electrons' and holes', whose masses depend strongly on the functional and the U, and whose real carriers often hop as small polarons."}}, "run_times": {"this_property": ["r²SCAN+U single point with band energies, 5 runs (12 atoms, 256 k-points, spin-polarised): from 19 s (bands at 4 k-points) to 29 s (bands at 320 k-points) on 16 vCPUs (Intel Xeon), summing to 2.0 min.", "r²SCAN+U single point with band energies (12 atoms, 256 k-points, bands at 1 k-point, spin-polarised): 27 s on 4 vCPUs (Intel Xeon).", "BoltzTraP2, band interpolation and Boltzmann transport (12 atoms, 5 bands, 326 irreducible k-points): 7 s on 4 vCPUs (AMD EPYC).", "Together these used 35 vCPU-minutes."]}}